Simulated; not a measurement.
{"material": "amorphous Si₅₁B₂₉Ba₂₀ oxynitride with 21% N", "nominal_atomic_percent": {"B": 11.61, "Ba": 8.01, "N": 12.59, "O": 47.37, "Si": 20.42}, "how_its_cells_were_made": "The learned potential PET-MAD-S 1.6 cooled 6 melts of about 100 atoms (starting temperature 4000 to 4500 K) at 110 to 120 K/ps, with its pressure corrected to DFT's, to 45% of their starting temperature, and then to 300 K in a few ps. VASP, in r²SCAN+rVV10 without spin, then relaxed each glass's atoms and volume at 0 K. Springs kept the hot anions from pairing. So fast a quench leaves more disorder than a real glass has, and the composition may really crystallise or unmix.", "caution": "Some of these results are doubtful; see the notes after them.", "cell": "Number 1 of 6. One cell's values scatter about the glass's.", "atoms_in_the_cell": {"B": 11, "Ba": 8, "N": 13, "O": 47, "Si": 21}, "structure": {"method": "A learned potential's quench, last relaxed in r²SCAN+rVV10 by our DFT code.", "cubic_cell_side_angstrom": 11.449, "positions_angstrom": {"B": [[11.19, 1.47, 4.38], [4.92, 0.95, 2.83], [6.59, 5.35, 3.33], [8.71, 2.03, 8.89], [9.49, 11.03, 4.31], [8.42, 7.73, 7.26], [3.18, 0.17, 8.72], [2.44, 2.26, 9.85], [3.51, 10.77, 1.51], [4.96, 3.46, 2.51], [8.62, 11.16, 0.21]], "Ba": [[5.0, 6.94, 1.14], [11.14, 9.64, 1.75], [2.44, 4.47, 6.97], [9.18, 5.59, 1.01], [10.89, 8.48, 9.54], [11.36, 1.54, 7.67], [6.83, 2.61, 5.65], [6.02, 2.12, 11.43]], "N": [[7.32, 10.96, 0.85], [3.78, 0.68, 1.98], [6.81, 5.05, 4.73], [2.15, 2.23, 11.29], [1.26, 5.93, 3.2], [6.78, 8.16, 10.98], [3.27, 7.98, 10.63], [3.61, 1.45, 9.33], [3.98, 5.56, 9.14], [7.22, 6.38, 2.53], [9.29, 8.73, 6.62], [1.64, 6.97, 8.49], [5.61, 4.62, 2.54]], "O": [[8.76, 10.21, 10.67], [9.59, 0.64, 0.46], [6.63, 9.05, 2.56], [1.52, 2.47, 2.15], [4.32, 2.85, 6.84], [5.75, 0.98, 7.87], [3.72, 10.47, 0.23], [1.24, 4.75, 0.69], [0.2, 7.16, 0.83], [9.76, 2.33, 9.79], [9.24, 11.41, 5.68], [7.72, 1.23, 9.51], [8.14, 8.16, 4.36], [1.18, 9.81, 11.06], [2.73, 10.65, 4.86], [6.05, 5.22, 7.28], [7.7, 10.72, 7.6], [9.09, 8.25, 1.86], [0.33, 2.24, 5.15], [10.51, 0.64, 3.67], [6.02, 7.49, 5.89], [8.26, 3.01, 0.46], [10.6, 7.27, 4.43], [8.27, 6.51, 6.64], [3.99, 3.24, 1.5], [5.76, 11.38, 3.16], [6.24, 10.64, 9.84], [5.56, 3.39, 9.11], [4.44, 9.62, 6.55], [7.81, 7.99, 8.45], [1.38, 8.57, 3.88], [3.0, 10.42, 9.27], [5.29, 2.22, 3.21], [8.75, 2.32, 7.61], [1.83, 9.21, 6.81], [3.54, 7.19, 6.58], [2.98, 9.8, 2.33], [10.85, 2.95, 0.59], [9.09, 6.73, 10.29], [6.68, 5.76, 9.78], [1.67, 2.92, 8.98], [4.02, 8.38, 4.29], [10.21, 9.79, 4.28], [8.34, 11.08, 3.42], [2.84, 0.22, 7.34], [10.35, 10.77, 8.07], [1.18, 6.77, 5.84]], "Si": [[6.86, 0.1, 8.66], [9.59, 8.43, 4.94], [6.81, 6.03, 6.04], [7.59, 7.16, 9.89], [7.08, 10.61, 2.54], [7.82, 7.89, 2.78], [4.6, 8.15, 5.83], [5.54, 5.08, 8.83], [3.01, 6.86, 9.46], [2.92, 2.03, 1.39], [0.98, 6.05, 1.61], [7.11, 9.76, 10.94], [2.79, 9.36, 3.86], [4.72, 2.23, 8.23], [9.2, 10.43, 7.02], [0.97, 3.14, 0.73], [2.96, 10.32, 6.45], [1.99, 7.59, 7.01], [9.54, 2.22, 11.42], [2.71, 9.56, 10.68], [0.76, 7.08, 4.29]]}}, "density": {"method": "The volume that VASP's r²SCAN+rVV10 gave after the learned potential's quench.", "known_error": "It was 4% from the measured density (root mean square) in 45 oxide glasses and dense films.", "g_per_cm3": 3.03}, "thermal_conductivity": {"method": "Calculated by the harmonic theory of Allen and Feldman, in r²SCAN+rVV10 without spin, by our plane-wave PAW DFT code. That relaxed the cell's atoms again at its volume, to 0.003 eV/Å, and found its force constants by perturbation theory, at 500 eV and Γ. They were interpolated to 4×4×4 wavevectors, with the long-ranged forces of the Born charges. A mode's diffusivity sums its couplings to the others by the heat flux, and we gave that sum's delta function a Gaussian's standard deviation of 1.5 meV, which is four spacings of the lower half of the modes. The modes have Bose–Einstein statistics, and the structure is frozen at every temperature. Anharmonicity, the long free paths of sound waves, any electrons' heat and a film's interfaces are left out.", "known_error": "It usually reads low, and it failed its check on films. For about 55 bulk oxide glasses at room temperature, it gave a median 0.8 of the measured value, and 0.65 to 1.1 for eight in ten. About a quarter of those were measured as diffusivities, which we multiplied by our own heat capacities. For 19 oxide and nitride films the median was 0.8 too, but that range was 0.5 to 1.6, and it predicted the changes between one laboratory's films no better than assuming none. In–Zn and In–Ga–Zn oxides read 0.45 to 0.75, and no oxide of Hf or Zr could be checked. Other temperatures are nearly unchecked, and the cold values can be much lower still, as Si₃N₄'s was at 100 K.", "at_300_k_w_per_m_k": 0.561, "along_x_y_and_z_at_300_k_w_per_m_k": [0.485, 0.635, 0.562], "by_temperature_w_per_m_k": {"100 K": 0.289, "150 K": 0.39, "200 K": 0.464, "250 K": 0.519, "300 K": 0.561, "400 K": 0.619, "500 K": 0.656, "600 K": 0.68}}, "dielectric_response": {"method": "Perturbation theory in r²SCAN+rVV10 by our DFT code, on a shifted 2×2×2 mesh, with the ions' part from the harmonic modes at Γ. One soft mode can dominate that part in a cell.", "known_error": "These weren't themselves checked against measurements. In 356 oxide cells both constants were a median 2% above those of a method in VASP, whose static constant erred by about 25% against measured oxides. That one was 1.6 to 1.8 times too high for five of nine films with much La or Zr, and only 0.4 to 0.6 of the four highest measured constants, those of Nb₂O₅, SrTa₂O₆, LaLuO₃ and a bismuth borate.", "electronic_dielectric_constant": 2.67, "static_dielectric_constant": 6.88, "mean_born_charges_e": {"B": 2.07, "Ba": 2.57, "N": -2.02, "O": -1.73, "Si": 3.06}}, "notes_on_the_results": {"caution": ["In this cell, as last relaxed in r²SCAN+rVV10 by our DFT code, boron has only two neighbours within 2 Å at 1 of 11 sites. The learned potential's fast quench often leaves such atoms, which a real glass needn't have. In r²SCAN+rVV10, cells with them typically have a harmonic mode at 1,800 to 2,100 cm⁻¹, which cells without them lack."]}, "run_times": ["r²SCAN+rVV10 relaxation, perturbation theory with a field and Allen–Feldman sums in our DFT code (100 atoms): 507 s on 16 vCPUs (AMD EPYC)."]}